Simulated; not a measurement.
{"formula": "ScPt5Ga", "space_group": "P4/mmm", "property": "relaxed structure and formation energy", "method": {"name": "r²SCAN", "program": "our DFT code", "known_error": "On alloys and other crystals with few anions or none in our tests, it missed measured formation enthalpies by 0.05 eV per atom and volumes by 1.5% on average. Its competing phases and elements may have used any of our builds. Put on one zero, their energies agreed within 0.13 meV per atom in nine of ten, but about one magnetic run in fifty ended in another state."}, "notes": ["A learned potential took the relaxation's first steps, and DFT finished it. No distortion of lower symmetry was looked for, except any that an order of spins or orbitals brings, so the crystal may be unstable against one.", "The values with spin–orbit coupling rest on a further run, with no atom moved. All the others leave it out. In our tests on six compounds, our DFT code and VASP differed by 0.01 eV per atom on average in the coupling's effect on the formation energy.", "The hull is built from a list of measured and predicted phases of these elements, in the same method. Most of those were relaxed by a learned potential and then loosely by DFT, which in a few left the potential's cell as it was.", "In our tests the cohesive energies of 22 transition metals missed by 0.4 eV per atom on average, and a compound carries its elements' errors in proportion.", "The states at the Fermi level are averaged over about 0.1 eV.", "A label such as Pt1 counts that element's sites, in the structure's order.", "The formation energy is relative to hcp Sc (ferromagnetic in r²SCAN, unlike the real metal; the moments lower that metal by about 40 meV per Sc atom), fcc Pt and α-Ga.", "Our list of phases has no other structure of this formula, so none was compared."], "structure": {"cell": {"a": 3.96, "c": 7.204}, "sites": [["Sc", "1a", 0, 0, 0], ["Pt", "1c", 0.5, 0.5, 0], ["Pt", "4i", 0, 0.5, 0.2799], ["Ga", "1d", 0.5, 0.5, 0.5]], "relaxed_in": "r²SCAN", "before_relaxation": {"source": "a calculated one from the Alexandria database", "space_group": "P4/mmm", "cell": {"a": 3.988, "c": 7.293}, "sites": [["Sc", "1a", 0, 0, 0], ["Pt", "1c", 0.5, 0.5, 0], ["Pt", "4i", 0, 0.5, 0.2784], ["Ga", "1d", 0.5, 0.5, 0.5]]}}, "values": {"formation_energy_eV_per_atom": -0.854, "energy_above_hull_meV_per_atom": 33, "cohesive_energy_eV_per_atom": 5.89, "band_gap_eV": 0.0, "states_at_fermi_level_per_eV_per_atom": 0.59, "unenhanced_sommerfeld_coefficient_mJ_per_K2_per_mol_of_atoms": 1.4, "density_g_per_cm3": 16.02, "volume_Å3_per_atom": 16.14, "magnetic_order": "none", "formation_energy_with_spin_orbit_eV_per_atom": -0.813, "band_gap_with_spin_orbit_eV": 0.0, "states_at_fermi_level_with_spin_orbit_per_eV_per_atom": 0.57, "dimensions_of_bonding": 3, "is_polar": false, "nearest_neighbours_Å": {"Pt–Ga": 2.54, "Sc–Pt": 2.8}, "neighbours": {"Sc": "12 Pt (4 at 2.80 and 8 at 2.83 Å) [cuboctahedron]", "Pt1": "4 Sc at 2.80 Å and 8 Pt at 2.83 Å [cuboctahedron]", "Pt2": "2 Ga at 2.54 Å (103° apart), 7 Pt (4 at 2.80, 2 at 2.83 and 1 at 3.17 Å) and 2 Sc at 2.83 Å", "Ga": "8 Pt at 2.54 Å [cube]"}, "shortest_distances_of_other_pairs_Å": {"Sc–Sc": 3.96, "Ga–Ga": 3.96}, "lowest_mixture_of_other_formulas": [{"formula": "ScPt3", "space_group": "Pm-3m", "share_of_atoms": 0.571, "formation_energy_eV_per_atom": -1.119, "structure_is_from": "the Materials Project"}, {"formula": "Pt2Ga", "space_group": "Pnma", "share_of_atoms": 0.429, "formation_energy_eV_per_atom": -0.576, "structure_is_by_analogy": true}], "energy_above_that_mixture_meV_per_atom": 33}, "notes_on_the_results": {"notes": ["No lower state came from starting with parallel spins."]}, "run_times": {"relaxation_and_ground_state": ["The learned potential PET-MAD, first guess at the structure, which DFT may not use (7 atoms): 13 s on 4 vCPUs (AMD EPYC).", "Our DFT code, r²SCAN single point, 5 runs (7 atoms): from 6 s (72 k-points, spin-polarised) to 12 s (810 k-points) on 4 vCPUs (AMD EPYC), summing to 42 s.", "Our DFT code, r²SCAN relaxation (7 atoms, 384 k-points, 6 steps): 17 s on 4 vCPUs (AMD EPYC).", "Our DFT code, r²SCAN single point with band energies (7 atoms, 384 k-points, bands at 175 k-points): 10 s on 4 vCPUs (AMD EPYC).", "Our DFT code, r²SCAN single point with density of states (7 atoms, 216 k-points, 1,728-point k-mesh for the density of states): 18 s on 4 vCPUs (AMD EPYC).", "Our DFT code, r²SCAN+SOC single point with density of states (7 atoms, 216 k-points, 1,728-point k-mesh for the density of states): 15 s on 16 vCPUs (AMD EPYC).", "Together these used 11 vCPU-minutes."]}}